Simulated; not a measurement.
{"formula": "CdUMoO6", "space_group": "P4_2nm", "property": "band gap", "method": {"name": "HSE06, without phonons or spin–orbit coupling", "program": "dft", "known_error": "In our one test on a magnet of a 4d or 5d metal HSE06's gap was about 2 eV wider than the measured one, and in 44 magnetic insulators of 3d metals it missed by 0.7 eV on average."}, "notes": ["The least direct gap is taken within one spin.", "Spin–orbit coupling, which is left out, may narrow this gap, as it does those of UO₃'s forms by 0.4 to 1.0 eV (Wei et al., 2025).", "Without it, HSE06's gaps for four of those are 0.3 to 1.3 eV wider than the measured ones.", "An atomic sphere holds only a third to three quarters of a 4d or 5d ion's spin.", "The remaining notes are on the crystal's structure and ground state.", "The gap in r²SCAN+U may be too narrow, but a U on Mo or W can also open a gap in a crystal that is really a metal.", "r²SCAN+U can choose the wrong magnetic order, or give one to a crystal that really has none."], "caution": "Some of these results are doubtful; see the notes after them.", "values": {"band_gap_eV": 1.56, "gap_type": "indirect", "valence_top_at": "Γ", "conduction_bottom_at": "R", "least_direct_gap_eV": 1.61, "least_direct_gap_at": "Γ", "band_gap_with_spin_orbit_eV": null, "sizes_of_the_largest_moments_within_atomic_spheres_μB": {"U": 0.87, "Mo": 0.57}}, "structure": {"cell": {"a": 4.895, "c": 9.999}, "sites": [["Cd", "2a", 0, 0, 0], ["U", "2a", 0, 0, 0.3308], ["Mo", "2a", 0, 0, 0.6617], ["O", "4c", 0.1799, 0.1799, 0.5031], ["O", "4c", 0.203, 0.203, 0.8189], ["O", "4c", 0.2131, 0.2131, 0.1804]], "relaxed_in": "r²SCAN+U (U = 1 eV on uranium and 2.7 eV on Mo)", "starting_structure": "a calculated one from the Alexandria database"}, "ground_state": {"method": "r²SCAN+U", "program": "dft", "energy_above_hull_meV_per_atom": 85, "band_gap_eV": 0.64, "band_gap_with_spin_orbit_eV": 0.53, "magnetic_order": "ferromagnetic"}, "notes_on_the_results": {"notes": ["Both edges belong to the majority spin.", "HSE06's state is the lower of two that were found with the d or f orbitals filled differently, by 12 meV per atom.", "HSE06 can hold up moments and open a false gap in a compound of a 4d or 5d metal that is really a metal, as many ruthenates and molybdates are.", "HSE06 with spin–orbit coupling isn't set up here for magnets. The change that the coupling makes in r²SCAN+U would leave a gap of 1.45 eV, but what it does to this partly filled shell there needn't hold in HSE06."]}, "run_times": {"this_property": ["HSE06 single point with band energies, 2 runs (18 atoms, 75 k-points, bands at 7 k-points, spin-polarised): 7.9 to 8.1 min each on 16 vCPUs (Intel Xeon).", "PBEsol+U single point, 2 runs (18 atoms, 18 k-points, spin-polarised): 20 to 25 s each on 4 vCPUs (Intel Xeon).", "PBEsol+U search for the lowest filling of the orbitals (18 atoms, 18 k-points, spin-polarised, light settings): 1.7 min on 4 vCPUs (Intel Xeon).", "Together these used 4.4 vCPU-hours."]}}